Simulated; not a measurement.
{"formula": "BaMg2As2", "space_group": "Pnma", "property": "relaxed structure and formation energy", "method": {"name": "r²SCAN+rVV10", "program": "dft"}, "notes": ["A learned potential took the relaxation's first steps, and DFT finished it. No distortion of lower symmetry was looked for, except any that an order of spins or orbitals brings, so the crystal may be unstable against one.", "The hull is built from a list of measured and predicted phases of these elements, in the same method. Most of those were relaxed by a learned potential and then loosely by DFT, which in a few left the potential's cell as it was.", "A label such as Mg1 counts that element's sites, in the structure's order.", "The formation energy is relative to bcc Ba, hcp Mg and grey As.", "The gap in r²SCAN+rVV10 is typically 20 to 30% too narrow, by our tests."], "structure": {"cell": {"a": 10.556, "b": 4.375, "c": 11.241}, "sites": [["Ba", "4c", 0.2476, 0.25, 0.1798], ["Mg", "4c", 0.4076, 0.25, 0.4493], ["Mg", "4c", 0.4541, 0.25, 0.8958], ["As", "4c", 0.0135, 0.25, 0.8343], ["As", "4c", 0.1609, 0.25, 0.4685]], "relaxed_in": "r²SCAN+rVV10", "before_relaxation": {"source": "a guess, made by putting other elements into another crystal's structure, and relaxing or resizing it with learned potentials", "space_group": "Pnma", "cell": {"a": 10.603, "b": 4.4, "c": 11.257}, "sites": [["Ba", "4c", 0.2475, 0.25, 0.1789], ["Mg", "4c", 0.4071, 0.25, 0.4482], ["Mg", "4c", 0.4538, 0.25, 0.8947], ["As", "4c", 0.0131, 0.25, 0.835], ["As", "4c", 0.1601, 0.25, 0.4678]]}}, "values": {"formation_energy_eV_per_atom": -1.121, "energy_above_hull_meV_per_atom": 34, "cohesive_energy_eV_per_atom": 3.52, "band_gap_eV": 1.44, "gap_is_direct": true, "least_direct_gap_eV": 1.44, "density_g_per_cm3": 4.3, "volume_Å3_per_atom": 25.96, "magnetic_order": "none", "dimensions_of_bonding": 3, "is_polar": false, "nearest_neighbours_Å": {"Mg–As": 2.61, "Ba–As": 3.37}, "neighbours": {"Ba": "7 As (3 at 3.37, 2 at 3.52 and 2 at 3.76 Å) and 9 Mg at 3.47 to 3.93 Å", "Mg1": "4 As (1 at 2.61, 2 at 2.67 and 1 at 2.68 Å) [MgAs₄ tetrahedron]", "Mg2": "4 As (2 at 2.63 and 2 at 2.66 Å) [MgAs₄ tetrahedron, angles 102 to 114°]", "As1": "4 Mg (1 at 2.66, 2 at 2.67 and 1 at 2.68 Å) and 4 Ba (2 at 3.52 and 2 at 3.76 Å)", "As2": "4 Mg (1 at 2.61, 2 at 2.63 and 1 at 2.66 Å) and 3 Ba at 3.37 Å"}, "shortest_distances_of_other_pairs_Å": {"Mg–Mg": 3.15}, "lowest_mixture_of_other_formulas": [{"formula": "Mg3As2", "space_group": "Ia-3", "share_of_atoms": 0.5, "formation_energy_eV_per_atom": -0.78, "structure_is_from": "the Materials Project"}, {"formula": "Ba2MgAs2", "space_group": "Ibam", "share_of_atoms": 0.5, "formation_energy_eV_per_atom": -1.275, "structure_is_by_analogy": true}], "energy_above_that_mixture_meV_per_atom": -93}, "notes_on_the_results": {"notes": ["Through its 7 As, Ba shares faces with 2 Ba and 1 Mg, edges with 2 Ba and 8 Mg, and corners with 8 Ba and 9 Mg. Through its 4 As, Mg1 shares a face with 1 Ba, edges with 3 Ba and 2 Mg, and corners with 6 Ba and 8 Mg (Mg–As–Mg 110 to 150°). Through its 4 As, Mg2 shares edges with 5 Ba and 2 Mg, and corners with 3 Ba and 8 Mg (Mg–As–Mg 112 to 150°).", "The crystal lies 34 meV per atom above another structure of this formula, one from the Materials Project in space group P-3m1. That structure has a formation energy of −1.154 eV per atom and 26.7 Å³ per atom, and is listed with 5 atoms in its primitive cell. On its own mesh of k-points, that structure's gap is 1.5 eV in r²SCAN+rVV10. The Materials Project or the COD lists a sample in that space group.", "The relaxed crystal is itself among the listed phases, one built by analogy with a form of BaZn₂As₂.", "No moments survive from a start with parallel spins.", "The band gap is direct, at Γ."], "on_the_method": {"known_error": "On compounds with a large volume per atom in our tests, it missed measured formation enthalpies by 0.06 eV per atom and volumes by 1.7% on average. Its competing phases and elements may have used any of our builds. Put on one zero, their energies agreed within 0.13 meV per atom in nine of ten, but about one magnetic run in fifty ended in another state."}}, "run_times": {"relaxation_and_ground_state": ["The learned potential PET-MAD, first guess at the structure, which DFT may not use (20 atoms): 9 s on 4 vCPUs (AMD EPYC).", "r²SCAN+rVV10 single point (20 atoms, 20 k-points, spin-polarised): 28 s on 4 vCPUs (Intel Xeon).", "r²SCAN+rVV10 single point (20 atoms, 84 k-points): 8 s on 16 vCPUs (Intel Xeon).", "r²SCAN+rVV10 relaxation (20 atoms, 20 k-points, 5 steps): 12 s on 16 vCPUs (Intel Xeon).", "r²SCAN+rVV10 single point with band energies (20 atoms, 20 k-points, bands at 58 k-points): 15 s on 16 vCPUs (Intel Xeon).", "r²SCAN+rVV10 single point with band energies (20 atoms, 20 k-points, bands at 4 k-points): 17 s on 4 vCPUs (Intel Xeon).", "Together these used 13 vCPU-minutes."]}}